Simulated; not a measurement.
{"property": "how strain changes a point defect's energies", "host": "fluorite-type NiSi2", "formula": "NiSi2", "defect": "Ti on a site of Ni", "symbol": "Ti_Ni", "method": "Plane-wave PAW DFT, in a supercell of 96 sites with 6×6×6 k-points, Methfessel–Paxton smearing of 0.2 eV and the defect's own symmetry, at 0 K and without vibrations, dispersion or spin–orbit coupling. It started on that site and was rattled and relaxed, and no other site was searched. PBEsol relaxed the atoms to 0.005 eV/Å without strain, and to 0.01 at each strain of the series. r²SCAN and RPBE each moved the atoms again, without strain. Each method has its own lattice and elastic constants, and its cutoff's middle is 390 eV in PBEsol, 570 eV in r²SCAN and 390 eV in RPBE. Each relaxed cell was searched for lower electronic states of that symmetry. A strained one starts from the unstrained structure and magnetic order, so another form may come lower under strain. Dipoles come from the stress less the perfect supercell's, averaged over the defect's own symmetry.", "known_error": "On about 4×4×4 k-points the main method (PBEsol, or RPBE in Fe, Co and Ni) missed 63 measured volumes of solutes and vacancies in elemental metals by just over 25% of their mean size on average, with every clear sign right, which narrowly fails a mark that was set beforehand. It was worst in iron and for both vacancies that were checked, whose contractions came out about twice the measured ones. No compound was checked. The series' departures from straight lines depend on the k-mesh, and are unsure.", "definitions": "Strain and stress are positive in tension. The conventional cell's a lies along x and its b in the plane of x and y, and tensors are listed as xx, yy, zz, yz, xz and xy. The elastic dipole is minus the formation energy's slope in the strain, with the atoms' chemical potentials fixed. The relaxation volume is that energy's slope in the pressure, where 1 Å³ is 6.24 meV/GPa. It's the crystal's change of volume at a fixed number of sites. An atom's listed neighbours are only its nearest, and may leave out bonds that are over about a tenth longer. Under biaxial strain the crystal is a film on the named plane with a free face, and under uniaxial stress a bar along the named direction with free sides, both by linear elasticity.", "notes": [], "host_crystal": {"space_group": "Fm-3m", "a_b_c_Å": {"PBEsol": [5.39, 5.39, 5.39], "r²SCAN": [5.386, 5.386, 5.386], "RPBE": [5.479, 5.479, 5.479]}, "volume_per_atom_Å3": {"PBEsol": 13.05, "r²SCAN": 13.02, "RPBE": 13.7}, "bulk_modulus_GPa": {"PBEsol": 160, "r²SCAN": 162, "RPBE": 138}, "elastic_constants_in_PBEsol_GPa": {"C11": 198, "C12": 141, "C44": 81}}, "structure_in_PBEsol": {"point_group_within_0.04_Å": "m-3m", "in_words": "One Ti has 8 Si at 2.46 Å, and lies on a site of Ni, which in the perfect crystal has 8 neighbours at a mean 2.33 Å.", "nearest_atoms_Å": ["Ti 0.00 0.00 0.00", "Si 1.42 1.42 1.42", "Si -1.42 1.42 -1.42", "Si -1.42 -1.42 1.42", "Si -1.42 -1.42 -1.42", "Si 1.42 1.42 -1.42", "Si 1.42 -1.42 1.42", "Si 1.42 -1.42 -1.42", "Si -1.42 1.42 1.42"]}, "Bader_charges_and_volumes_in_PBEsol": "Ti +0.95 e and 9.9 Å³; the perfect host's Ni -0.98 e and 13.4 Å³; the perfect host's Si +0.49 e and 12.9 Å³", "elastic_dipole_eV": {"PBEsol": [10.7, 10.7, 10.7, 0.0, 0.0, 0.0], "r²SCAN": [13.3, 13.3, 13.3, 0.0, 0.0, 0.0], "RPBE": [10.2, 10.2, 10.2, 0.0, 0.0, 0.0]}, "relaxation_volume_Å3": {"PBEsol": 10.7, "r²SCAN": 13.1, "RPBE": 11.8}, "slopes_of_the_formation_energy": {"meV_per_%_of_biaxial_strain": {"(0 0 1)": {"PBEsol": -61, "r²SCAN": -81, "RPBE": -59}}, "meV_per_%_of_strain_under_uniaxial_stress": {"[1 0 0]": {"PBEsol": -18, "r²SCAN": -24, "RPBE": -17}}}, "agreement_of_the_methods": "Each of the defect's volumes and slopes has 3 methods. Of the 3 that aren't close to zero, they agree on every sign, and their range is a median 27% of the largest size.", "series_in_PBEsol": {"hydrostatic_pressure": {"volume_change_%": [-1.5, 0.0, 1.5], "pressure_GPa": [2.49, 0.0, -2.32], "defect": {"change_in_formation_energy_meV": [162, 0, -158], "mean_distance_from_Ti_to_its_8_nearest_Si_Å": [2.445, 2.46, 2.475]}}, "biaxial_strain_on_(0 0 1)": {"strain_%": [-2.0, -1.0, 0.0, 1.0, 2.0], "stress_GPa": [-3.0, -1.44, 0.0, 1.37, 2.76], "volume_change_per_unit_strain": 0.57, "defect": {"change_in_formation_energy_meV": [193, 83, 0, -42, -67], "mean_distance_from_Ti_to_its_8_nearest_Si_Å": [2.448, 2.454, 2.46, 2.467, 2.475]}}, "uniaxial_stress_along_[1 0 0]": {"strain_%": [-1.0, 0.0, 1.0], "stress_GPa": [-0.8, 0.0, 0.81], "volume_change_per_unit_strain": 0.17, "defect": {"change_in_formation_energy_meV": [26, 0, -10], "mean_distance_from_Ti_to_its_8_nearest_Si_Å": [2.458, 2.46, 2.462]}}}, "run_times": ["PBEsol relaxation, in the DFT code (96 atoms): 28 s on 16 vCPUs (AMD EPYC).", "PBEsol relaxation and search for lower states of the perfect supercell, in the DFT code (96 atoms): 55 s on 16 vCPUs (AMD EPYC).", "PBEsol relaxation and search for lower states, in the DFT code (96 atoms): 87 s on 16 vCPUs (AMD EPYC).", "PBEsol relaxations and searches for lower states under strain of the perfect supercell, in the DFT code, 3 runs (96 atoms): 97 to 246 s each on 16 vCPUs (AMD EPYC).", "PBEsol relaxations and searches for lower states under strain, in the DFT code, 3 runs (96 atoms): 183 to 646 s each on 16 vCPUs (AMD EPYC).", "r²SCAN relaxation and search for lower states of the perfect supercell, in the DFT code (96 atoms): 91 s on 16 vCPUs (AMD EPYC).", "r²SCAN relaxation and search for lower states, in the DFT code (96 atoms): 247 s on 16 vCPUs (AMD EPYC).", "RPBE relaxation and search for lower states of the perfect supercell, in the DFT code (96 atoms): 55 s on 16 vCPUs (AMD EPYC).", "RPBE relaxation and search for lower states, in the DFT code (96 atoms): 84 s on 16 vCPUs (AMD EPYC)."]}